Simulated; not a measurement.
{"formula": "LaCuZn", "space_group": "Pmma", "property": "plasma frequency and Fermi velocity", "method": {"name": "r²SCAN", "program": "The DFT code and BoltzTraP2 26.3.1", "known_error": "In our tests on 28 metals, its plasma frequencies missed the measured ones by 13% in the median and were mostly too high, most of all in the magnets Fe and FeSn, at 1.7 and 2.6 times the measured."}, "notes": ["BoltzTraP2 interpolated the bands from 1781 irreducible k-points. The sums over the Fermi surface are at 300 K, without spin–orbit coupling. The plasma frequency is Drude's, unscreened. All electrons are taken to have one mean free path λ, which isn't calculated. Correlations that make electrons heavier are left out."], "structure": {"cell": {"a": 4.469, "b": 3.75, "c": 7.735}, "sites": [["La", "2e", 0.25, 0, 0.2336], ["Cu", "2f", 0.25, 0.5, 0.914], ["Zn", "2f", 0.25, 0.5, 0.5825]], "relaxed_in": "r²SCAN", "starting_structure": "a calculated one from the Alexandria database"}, "values": {"plasma_frequency_eV": 4.16, "rms_fermi_velocity_1e5_m_per_s": 4.36, "resistivity_times_mean_free_path_1e-16_ohm_m2": 13.7, "lowest_plasma_frequency_eV": 3.83, "highest_plasma_frequency_eV": 4.74, "resistivity_times_mean_free_path_along_best_axis_1e-16_ohm_m2": 10.8, "resistivity_times_mean_free_path_along_worst_axis_1e-16_ohm_m2": 16.3}, "ground_state": {"method": "r²SCAN", "program": "dft", "energy_above_hull_meV_per_atom": 15, "magnetic_order": "none"}, "notes_on_the_results": {"notes": ["The plasma frequency is 4.74 eV along c, 3.83 along a and 3.83 along b, with a root mean square of 4.16. On their own k-mesh, these sums have 0.75 states per eV and atom at the Fermi level.", "The resistivity times λ is 10.8 × 10⁻¹⁶ Ω m² along c, 15.3 along a and 16.3 along b, with a harmonic mean of 13.7.", "The remaining notes are on the crystal's structure and ground state.", "Another structure of this formula, one from Alexandria in space group Pnma, lies 8 meV per atom below the crystal."]}, "run_times": {"this_property": ["r²SCAN single point with band energies (6 atoms, 336 k-points, bands at 115 k-points): 15 s on 4 vCPUs (AMD EPYC).", "r²SCAN single point with band energies, 6 runs (6 atoms, 336 k-points): from 8 s (bands at 273 k-points) to 20 s (bands at 1,781 k-points) on 16 vCPUs (AMD EPYC), summing to 70 s.", "BoltzTraP2, band interpolation and Boltzmann transport, 4 runs (6 atoms, 7 bands): from 5 s (115 irreducible k-points) to 23 s (1,781 irreducible k-points) on 4 vCPUs (AMD EPYC), summing to 43 s.", "Together these used 23 vCPU-minutes."]}}